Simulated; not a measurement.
{"material": "amorphous Ge₃₆Sb₂₈Te₃₆", "family": "selector and phase-change alloys", "design": {"base": "Ge", "second": "Te", "second_percent": 36, "third": "Sb", "third_percent": 28, "fourth": null, "fourth_percent": 0}, "nominal_atomic_percent": {"Ge": 36.0, "Sb": 28.0, "Te": 36.0}, "method": "One cell of this glass, which learned potentials quenched from the melt and DFT then relaxed. One cell's values scatter about the glass's. The melts were cooled under a load, which was chosen to bring six trial glasses near their measured densities. So fast a quench leaves more disorder than a real glass has, and the composition may really crystallise or unmix. VASP then calculated the cells in r²SCAN+rVV10 at one k-point, without spin. A cell counts as relaxed if no force is over 0.15 eV/Å. A learned potential proposes how the ions follow a strain or a field, and directions in which it slides are pinned. That can leave one cell's modulus a fifth too high. The moduli are Voigt's averages, an upper bound. Neighbours are counted within 0.4 Å of the sum of their covalent radii but not across four-membered rings, and their means are over the atoms. The mean bond length averages each kind of bond's median. The formation energy is from the elements' crystals and molecules, whose runs had their own cutoff and k-meshes, with no correction. The electrons' responses are plain r²SCAN's. The spectrum is of independent electrons on a finer mesh, with the empty bands raised by HSE06's shift. Tauc's line is fitted where α is 100,000 to 400,000 per cm. The index is at 1550 nm, from that spectrum alone. The index leaves out the defects' absorption, below the Tauc gap or under 0.25 eV in r²SCAN. A nearly gapless cell's index can be a fifth from the others'.", "check_against_measurements": {"summary": "Against measurements on chalcogenide films and glasses, this method's mean error, and its root-mean-square error in a change, were: density 3% low and 4% (32 cases, and 1 with no value); Young's modulus 14% low and 20% (32 cases); index 7% high and 11% (18 cases); dielectric constant κ 4% high and 24% (8 cases, and 2 with no value); Tauc gap 22% low and 29% (27 cases). Over amorphous materials of all sorts, they were 1% high and 2% for 50 bond lengths, and 1% high and 13% for 53 coordination numbers. Between like materials the Tauc gap did no better than predicting no change. There were too few cases to judge dielectric constant κ. No formation energy or thermal conductivity was compared.", "properties": {"density": {"bar": "met", "least_change_taken_as_resolved": "10%"}, "Young's modulus": {"bar": "missed, with an error in a change of 20%, against a bar of 13% and 44% for predicting no change", "least_change_taken_as_resolved": "22%"}, "refractive index": {"bar": "missed, with an error in a change of 11%, against a bar of 3.5% and 22% for predicting no change", "least_change_taken_as_resolved": "13%"}, "mean bond length": {"bar": "missed, with an error in a change of 2.7% among films, against a bar of 2% and 22% for predicting no change", "least_change_taken_as_resolved": "4%"}, "mean coordination number": {"bar": "missed, with an error in a change of 13% (15% among films), against a bar of 10% and 69% for predicting no change", "least_change_taken_as_resolved": "17%"}}, "failed": {"Tauc gap, between like materials": "an error in a change of 29%, against a bar of 9% and 24% for predicting no change"}}, "atoms_in_the_cell": {"Ge": 36, "Sb": 28, "Te": 36}, "density_g_per_cm3": 5.729, "youngs_modulus_gpa": 34.006, "mean_coordination": 3.14, "mean_bond_length_angstrom": 2.727, "formation_energy_ev_per_atom": 0.086, "refractive_index": 5.266, "tauc_gap_ev": 0.287, "bulk_modulus_gpa": 23.694, "shear_modulus_gpa": 13.486, "hse06_gap_between_levels_at_gamma_ev": 0.313, "failures": ["It gave no response to a field. Its gap in r²SCAN is under 0.25 eV, which is too narrow for a finite field."], "structure_from_the_learned_potential": {"cubic_cell_side_angstrom": 14.508, "positions_angstrom": {"Ge": [[6.488, 11.551, 7.264], [3.475, 2.644, 2.204], [3.072, 10.079, 7.223], [8.015, 13.198, 2.798], [0.845, 14.501, 1.33], [4.108, 6.815, 11.382], [13.173, 13.476, 9.957], [3.714, 6.191, 0.502], [14.088, 10.067, 11.661], [7.121, 5.16, 0.209], [3.699, 3.732, 7.687], [8.468, 0.138, 12.576], [2.924, 13.333, 2.189], [3.193, 11.622, 0.434], [3.16, 4.309, 5.366], [13.614, 8.542, 9.815], [2.779, 12.033, 4.299], [4.928, 4.07, 3.624], [3.867, 8.167, 5.674], [9.989, 2.678, 9.995], [1.734, 11.004, 11.083], [0.76, 10.988, 7.22], [6.591, 6.993, 11.03], [9.924, 5.89, 12.698], [10.116, 8.109, 6.778], [13.041, 1.926, 4.656], [7.048, 12.481, 0.663], [10.878, 6.077, 8.051], [4.204, 12.205, 6.367], [12.459, 2.973, 10.027], [11.08, 12.08, 13.831], [0.875, 4.08, 13.768], [13.118, 4.917, 11.342], [3.142, 12.396, 12.569], [4.693, 0.494, 2.143], [12.174, 11.715, 11.504]], "Sb": [[3.337, 14.341, 7.784], [14.461, 0.26, 6.346], [13.328, 9.204, 7.282], [9.145, 11.433, 4.46], [2.323, 0.295, 11.656], [1.314, 5.242, 11.249], [6.101, 14.285, 4.266], [3.432, 9.348, 9.86], [13.92, 3.093, 7.834], [6.865, 4.551, 9.992], [10.854, 10.632, 7.418], [7.004, 2.559, 4.556], [11.547, 6.928, 10.556], [0.289, 8.379, 13.637], [0.772, 10.546, 1.065], [11.971, 10.443, 1.806], [10.034, 0.35, 2.281], [0.203, 12.2, 4.928], [10.253, 3.809, 3.114], [12.702, 3.795, 13.741], [11.257, 5.907, 0.564], [5.658, 13.855, 9.461], [13.389, 5.79, 7.007], [1.792, 2.908, 9.452], [8.944, 4.138, 7.961], [10.907, 7.489, 4.247], [1.15, 12.765, 9.192], [7.518, 7.618, 6.829]], "Te": [[9.431, 0.135, 10.016], [5.735, 0.049, 14.299], [14.394, 12.832, 14.027], [7.904, 7.576, 13.241], [5.262, 11.598, 11.211], [5.622, 6.347, 2.378], [10.29, 10.466, 10.198], [8.818, 3.405, 12.331], [2.163, 2.066, 4.447], [11.681, 12.79, 3.552], [13.066, 4.646, 4.385], [2.807, 9.512, 3.577], [1.753, 6.444, 5.133], [8.286, 13.388, 6.533], [2.23, 1.73, 14.258], [9.453, 9.163, 2.358], [4.862, 5.925, 8.315], [7.161, 8.926, 9.329], [12.028, 14.106, 7.677], [10.388, 1.779, 5.205], [11.915, 8.394, 13.873], [5.634, 2.0, 7.33], [4.822, 4.488, 13.328], [13.339, 9.059, 3.954], [4.828, 1.486, 11.134], [1.42, 5.411, 1.465], [13.369, 1.606, 2.043], [13.43, 1.078, 11.497], [10.832, 0.228, 13.958], [5.431, 10.601, 1.401], [7.957, 2.607, 1.712], [8.513, 5.588, 4.366], [6.645, 9.782, 5.189], [8.456, 11.797, 13.008], [1.299, 7.333, 9.058], [3.603, 8.352, 13.573]]}}, "structure_relaxed_by_dft": {"cubic_cell_side_angstrom": 14.545, "positions_angstrom": {"Ge": [[6.547, 11.505, 7.276], [3.389, 2.699, 2.165], [3.027, 10.033, 7.247], [8.041, 13.244, 2.824], [0.858, 0.02, 1.358], [4.136, 6.868, 11.45], [13.172, 13.598, 9.993], [3.758, 6.32, 0.516], [14.089, 10.143, 11.66], [7.117, 5.123, 0.182], [3.663, 3.709, 7.675], [8.496, 0.14, 12.666], [2.967, 13.416, 2.207], [3.182, 11.729, 0.408], [3.128, 4.304, 5.357], [13.53, 8.629, 9.802], [2.844, 12.067, 4.277], [4.9, 4.051, 3.634], [3.834, 8.2, 5.599], [9.943, 2.723, 10.138], [1.704, 11.099, 11.092], [0.724, 11.012, 7.264], [6.644, 7.143, 11.028], [9.871, 5.885, 12.757], [10.17, 7.992, 6.737], [12.985, 1.842, 4.656], [7.052, 12.485, 0.711], [10.923, 5.99, 8.068], [4.224, 12.111, 6.393], [12.423, 3.035, 10.17], [11.084, 12.053, 13.852], [0.978, 4.167, 13.808], [13.222, 5.023, 11.384], [3.156, 12.495, 12.571], [4.716, 0.583, 2.144], [12.213, 11.807, 11.526]], "Sb": [[3.379, 14.309, 7.785], [14.451, 0.197, 6.295], [13.338, 9.207, 7.216], [9.226, 11.515, 4.553], [2.358, 0.396, 11.581], [1.415, 5.301, 11.186], [6.084, 14.313, 4.293], [3.367, 9.381, 9.882], [13.844, 2.95, 7.952], [6.859, 4.649, 10.065], [10.809, 10.571, 7.377], [6.94, 2.546, 4.633], [11.556, 6.944, 10.563], [0.37, 8.497, 13.645], [0.761, 10.679, 1.042], [12.08, 10.497, 1.806], [10.106, 0.33, 2.292], [0.262, 12.183, 4.909], [10.227, 3.754, 3.077], [12.842, 3.901, 13.797], [11.306, 5.955, 0.563], [5.734, 13.879, 9.443], [13.468, 5.678, 7.074], [1.735, 2.895, 9.474], [8.924, 4.137, 8.059], [10.94, 7.441, 4.09], [1.121, 12.836, 9.181], [7.556, 7.521, 6.812]], "Te": [[9.522, 0.151, 10.143], [5.77, 0.013, 14.333], [14.402, 12.968, 14.028], [7.89, 7.612, 13.345], [5.246, 11.585, 11.172], [5.687, 6.338, 2.399], [10.331, 10.54, 10.202], [8.816, 3.342, 12.562], [2.205, 1.996, 4.482], [11.789, 12.834, 3.575], [13.261, 4.52, 4.436], [2.756, 9.519, 3.469], [1.713, 6.454, 5.246], [8.316, 13.394, 6.623], [2.259, 1.719, 14.285], [9.483, 9.253, 2.37], [4.85, 5.9, 8.389], [7.29, 9.002, 9.228], [12.018, 13.995, 7.642], [10.401, 1.799, 5.271], [12.025, 8.426, 13.921], [5.597, 1.949, 7.304], [4.746, 4.565, 13.321], [13.454, 8.941, 3.854], [4.941, 1.463, 11.136], [1.405, 5.596, 1.422], [13.386, 1.633, 2.038], [13.487, 1.137, 11.614], [10.888, 0.176, 14.036], [5.374, 10.707, 1.581], [7.964, 2.551, 1.75], [8.527, 5.563, 4.344], [6.736, 9.742, 5.182], [8.445, 11.836, 13.059], [1.195, 7.365, 9.129], [3.786, 8.498, 13.61]]}}, "run_times": ["melt and quench on a learned NEP in LAMMPS, and an anneal on PET-MAD-S 1.6, 6 runs (100 atoms): 1,444 to 1,556 s each on 4 vCPUs (AMD EPYC).", "r²SCAN+rVV10 relaxation in VASP, 6 runs (100 atoms): 365 to 1,550 s each on 16 vCPUs (AMD EPYC, Intel Xeon).", "a step, with no result, 4 runs: 88 to 106 s each on 16 vCPUs (AMD EPYC).", "r²SCAN+rVV10 elastic constants in VASP, 6 runs (100 atoms): 739 to 1,390 s each on 16 vCPUs (AMD EPYC, Intel Xeon).", "HSE06 levels in VASP, 4 runs (100 atoms): 163 to 209 s each on 16 vCPUs (AMD EPYC).", "r²SCAN optical spectrum in VASP, 4 runs (100 atoms): 515 to 718 s each on 16 vCPUs (AMD EPYC, Intel Xeon)."]}